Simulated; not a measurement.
{"formula": "Y3Pd2Si3", "space_group": "Cmcm", "property": "Seebeck coefficient against doping and temperature", "of": {"carriers": "electrons"}, "method": {"name": "Boltzmann equation at a constant relaxation time, on HSE06's bands with spin–orbit coupling, as our own script fitted them to its levels and r²SCAN's", "program": "The DFT code and BoltzTraP2 26.3.1", "known_error": "In our tests on five undoped semimetals at 300 K, it had the wrong sign in two, and missed the measured coefficients by 8 to 79 μV/K, while it gave another, Fe₂VAl, a false gap of about 1 eV. In later tests with the DFT code on ScAs and WSi₂, whose bands overlap by over 1 eV, it had the right signs, and missed their small coefficients by up to 7 μV/K. Our only test on a doped crystal whose bands overlap by over 0.1 eV in r²SCAN was Cu₃SbSe₄, which is really a semiconductor, and there it missed measured coefficients by up to 370 μV/K. Our checks add no k-points between the lines that a note describes, so a value can occasionally be off by several times what they show, above all where many bands cross near an edge, as in a supercell."}, "notes": ["Each mass is that of one parabolic band with as many electrons and the same conductivity or Seebeck coefficient. Those are of the electrons alone, and count the undoped crystal's own among them. The Seebeck mass is null where no such band was found.", "The values without an axis are for grains of all orientations side by side.", "While one sign of carrier conducts, the coefficient depends on how the relaxation time changes with energy, and not on its length. The second set of values has scattering in proportion to the density of states, which in doped crystals missed measurements by more, nearly always falling short, and sometimes had the wrong sign. Among undoped semimetals it had the measured sign in CoSi, NbP, NbAs, TaAs and ScAs, but on r²SCAN's bands not in Fe₂VAl.", "Doping only moves the Fermi level in the static crystal's bands, which is crude at 10²¹ per cm³. Phonon drag and polarons are left out, and whether the crystal can be so doped or so heated isn't calculated."], "caution": "Some of these results are doubtful; see the notes after them.", "values": {"net_doping_per_cm3": [1e+18, 1e+19, 1e+20, 1e+21], "seebeck_coefficient_microvolt_per_K": {"300 K": [3, 3, 3, 3], "600 K": [6, 6, 6, 6], "900 K": [11, 11, 11, 11]}, "seebeck_coefficient_with_scattering_by_density_of_states_microvolt_per_K": {"300 K": [-12, -12, -12, -6], "600 K": [-16, -16, -16, -9], "900 K": [-15, -15, -14, -6]}, "seebeck_coefficient_by_axis_microvolt_per_K": {"a": {"300 K": [6, 6, 6, 5], "600 K": [12, 12, 12, 12], "900 K": [20, 20, 20, 20]}, "b": {"300 K": [-1, -1, 0, 2], "600 K": [1, 1, 1, 4], "900 K": [4, 4, 4, 7]}, "c": {"300 K": [1, 1, 1, -2], "600 K": [-1, -1, -1, -4], "900 K": [-2, -2, -2, -7]}}, "conductivity_over_relaxation_time_1e18_per_ohm_m_s": {"300 K": [160, 160, 150, 150], "600 K": [160, 150, 150, 150], "900 K": [150, 150, 150, 150]}, "conductivity_over_relaxation_time_by_axis_1e18_per_ohm_m_s": {"a": {"300 K": [210, 210, 210, 200], "600 K": [210, 210, 210, 200], "900 K": [210, 210, 210, 200]}, "b": {"300 K": [200, 200, 200, 200], "600 K": [200, 200, 200, 200], "900 K": [200, 200, 200, 200]}, "c": {"300 K": [52, 52, 52, 52], "600 K": [52, 52, 52, 53], "900 K": [53, 53, 53, 54]}}, "undoped_seebeck_coefficient_microvolt_per_K": {"300 K": 3, "600 K": 6, "900 K": 11}, "undoped_seebeck_coefficient_with_scattering_by_density_of_states_microvolt_per_K": {"300 K": -12, "600 K": -16, "900 K": -15}, "undoped_seebeck_coefficient_by_axis_microvolt_per_K": {"a": {"300 K": 6, "600 K": 12, "900 K": 20}, "b": {"300 K": -1, "600 K": 1, "900 K": 4}, "c": {"300 K": 1, "600 K": -1, "900 K": -2}}, "undoped_conductivity_over_relaxation_time_1e18_per_ohm_m_s": {"300 K": 160, "600 K": 160, "900 K": 150}, "undoped_conductivity_over_relaxation_time_by_axis_1e18_per_ohm_m_s": {"a": {"300 K": 210, "600 K": 210, "900 K": 210}, "b": {"300 K": 200, "600 K": 200, "900 K": 200}, "c": {"300 K": 52, "600 K": 52, "900 K": 53}}, "undoped_carriers_of_each_sign_per_cm3": {"300 K": 3.5e+21, "600 K": 3.5e+21, "900 K": 3.5e+21}, "fermi_level_above_the_conduction_band_bottom_eV": {"300 K": [0.78, 0.78, 0.79, 0.87], "600 K": [0.79, 0.79, 0.8, 0.87], "900 K": [0.8, 0.8, 0.8, 0.88]}, "conductivity_mass_in_electron_masses": {"300 K": [1.9, 1.9, 1.9, 2.1], "600 K": [1.9, 1.9, 2.0, 2.1], "900 K": [1.9, 1.9, 2.0, 2.1]}, "seebeck_mass_in_electron_masses": {"300 K": [null, null, null, null], "600 K": [0.18, 0.18, 0.18, 0.22], "900 K": [0.28, 0.28, 0.28, 0.32]}, "overlap_of_these_bands_eV": 2.05}, "structure": {"cell": {"a": 4.255, "b": 10.408, "c": 14.189}, "sites": [["Y", "4c", 0, 0.1317, 0.25], ["Y", "8f", 0, 0.4087, 0.1096], ["Pd", "8f", 0, 0.2995, 0.5965], ["Si", "4c", 0, 0.8358, 0.25], ["Si", "8f", 0, 0.1052, 0.0392]], "relaxed_in": "r²SCAN", "starting_structure": "a calculated one from the Materials Project"}, "ground_state": {"method": "r²SCAN", "program": "dft", "energy_above_hull_meV_per_atom": 4, "magnetic_order": "none"}, "notes_on_the_results": {"notes": ["The bands are r²SCAN's, corrected by a fit to HSE06's own levels at 48 k-points. Near the edges the fit misses a point that is left out of it by about 8 meV, on average.", "The bands have an overlap of 2.05 eV. A narrow gap or an overlap can change much with the method, and these results with it. HSE06 was made self-consistent on a thin k-mesh, which can widen a narrow gap by about 0.05 eV.", "The sums count the calculated bands' states within 1.2 eV of the band edges, with BoltzTraP2's limit on the Fermi function's argument (fd._FD_XMAX) set to 60. For the second set, our script finds the mean squared velocity at each energy in bins of 0.005 meV, on up to eight randomly shifted k-meshes.", "BoltzTraP2 interpolated the bands from 2,442 k-points that symmetry leaves distinct, and misses further points in and around the overlap by about 2 meV. The crystal's lattice planes lie up to 14.2 Å apart, so each k-point near a band edge was put on a line of 12 across the zone, at right angles to those planes. As a check, the sums were repeated with lines of half as many, and with a Fourier series that is smoother from one line to the next, and on a coarser mesh of the interpolated bands, each time with other random shifts. That changes the given tables of Seebeck coefficients and conductivities by 3% or less, with a coefficient's size taken as at least 86 μV/K and at most 500.", "If the real crystal has a gap, even HSE06 may leave it too narrow or closed, since the structure was relaxed without one, which can move the bonds that set it.", "The undoped crystal's own electrons and holes change the coefficient by 10 μV/K or more up to 10²¹ per cm³ at 300 K, up to 10²¹ at 600 K and up to 10²¹ at 900 K, and the second set's often at heavier doping and lower temperature too. Those values, of which some even have their sign reversed, hang on the overlap, and on giving electrons and holes the same relaxation time.", "The undoped values hang on the overlap, and the coefficient above all on the assumption that electrons and holes have the same relaxation time. At 300, 600 and 900 K the two sets disagree even in its sign, so the bands alone don't settle it.", "No doping that was calculated gives the coefficient the carriers' own sign, so they have no power factor."]}, "run_times": {"this_property": ["r²SCAN+SOC single point with band energies, 33 runs (16 atoms, 160 k-points): from 32 s (bands at 6 k-points) to 4.5 min (bands at 84 k-points) on 16 vCPUs, summing to 53 min.", "Gaussian-process model of a hybrid's correction to the bands, 4 runs: 1 to 3 s each on 4 vCPUs, summing to 9 s.", "HSE06+SOC single point with band energies, 3 runs (16 atoms, 12 k-points, light settings): from 14 min (bands at 12 k-points) to 28 min (bands at 18 k-points) on 16 vCPUs (AMD EPYC), summing to 58 min.", "BoltzTraP2, band interpolation and Boltzmann transport, 3 runs (16 atoms, 22 bands): from 1.9 min (2,025 irreducible k-points) to 4.8 min (2,442 irreducible k-points) on 16 vCPUs, summing to 11 min.", "BoltzTraP2, band interpolation and Boltzmann transport (16 atoms, 22 bands, 2,442 irreducible k-points): 1.8 min on 4 vCPUs (AMD EPYC).", "Together these used 32 vCPU-hours."]}}